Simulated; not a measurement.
{"title": "Selective deposition: the packing of a layer of EtOH [ethanol] on amorphous HfO₂ with 6.7 OH per nm²", "series": [{"series": "Selective deposition: a layer of EtOH [ethanol] on each surface", "what_changes": "the surface"}, {"series": "Selective deposition: a layer of each inhibitor on amorphous HfO₂ with 6.7 OH per nm²", "what_changes": "the inhibitor"}], "layer": "a layer of C₂H₅O from EtOH, held by O–Hf bonds, in place of some of the face's OH", "equation": "EtOH + OH* → C₂H₅O* + H₂O", "notation": "A star marks what is bound to the surface.", "method": {"slab": "The slab was cut from a glass that the learned potential PET-MAD-S 1.6 quenched from the melt, and that r²SCAN+rVV10 relaxed to zero stress. Its lower part is held, and carries three split water molecules. That potential placed the water, and annealed the slab, and r²SCAN+rVV10 then chose among several forms. For this record DFT relaxed all but the 49 held atoms of the slab's 105 (Hf₂₈H₁₄O₆₃), in a periodic cell of 11.05 by 10.82 Å at 92° (1.19 nm²) that is 30 Å high.", "dft": "Plane-wave PAW DFT, with a cutoff of 540 eV (around which the plane waves fade out), the Γ point alone, Gaussian smearing of 0.01 eV and a dipole correction. Each gas is one molecule in a box, at the same cutoff. Structures were converged on r²SCAN+rVV10's own forces, nearly always to 0.04 eV/Å, and to 0.1 unless a doubt says otherwise, by our optimiser, in which a learned potential only chooses the next point. Each energy is then a single point with a search for lower electronic states, magnetic ones included. The values in HSE06-D3(BJ), optB88-vdW, rev-vdW-DF2 and ωB97M-V are such single points on r²SCAN+rVV10's structures, and not those methods' own minima or saddles.", "form": "Its form is the product of a first reaction on the clean face: condensation of its O–H with the face's O–H group. Our rule on r²SCAN+rVV10's rates picked it as the likeliest to last, of the forms that were calculated.", "search": "Molecules were added one at a time, from 618 starts in all, which the potential PET-MAD (PET-MAD-S 1.6, learned from r²SCAN without spin), with D3(BJ) added, relaxed and ranked. In that search each took the lowest site that was left, and the earlier ones kept theirs, though DFT may have preferred other sites at each coverage. The best were also annealed from 450 K with a second learned potential. At each listed coverage DFT took a few steps from the best few of each search, and relaxed the lowest. A lower packing may exist."}, "known_errors": ["This method's transition states missed our check against measurements: r²SCAN+rVV10 put 18 of 19, mostly of small molecules on silicon and metals, lower against the gas than experiments do, and was off by 0.38 eV on average (76% of their mean size, or 3.7 decades in a rate at 250 °C), and rev-vdW-DF2 by 0.30 eV (59%). A second check judged r²SCAN+rVV10's mean errors by pass marks that we fixed beforehand. Its measurements are mostly of small molecules, and its desorptions mostly of weakly bound ones, near 200 K. The 55 free-energy barriers to desorption from metals were 22% off, mostly too high, which passes, but is no better than guessing one value for all (rev-vdW-DF2 was 30% off, mostly too low, and misses). Without Au and Ag r²SCAN+rVV10's error is 32%, which would miss. The 31 on bare oxides and graphite were 18% off, which passes (rev-vdW-DF2 was 29% off, and misses). The 20 prefactors of desorption were 1.5 decades off, mostly too high, which only just passes, but is no better than guessing one value for all. The 16 free-energy barriers to a first reaction on metals were 26% off, mostly too low, which misses (rev-vdW-DF2 was 26% off, mostly too low, and misses). The 14 free-energy barriers to a layer's decomposition on metals were 51% off, mostly too high, which misses, and is no better than guessing one value for all (rev-vdW-DF2 was 50% off, and misses). The worst was four times too high, in a perfect layer that left its fragments no free site, and 3 more layers gave no value. The 10 chances that a precursor reacts at a collision were 4.2 decades off, too high in 8, which misses, and is no better than guessing one value for all (rev-vdW-DF2 was 4.0 decades off, too high in 8, and misses). About half of those references are our estimates from the dose that saturates a face, whereas the calculation is for its best site. The 12 chances that H₂ or CH₄ reacts at a collision with a metal were 1.6 decades off, too high in 12, which passes (rev-vdW-DF2 was 1.0 decades off, too high in 10, and passes). The 43 full layers' densities were 27% off, which misses. On metals the outcome was right for 42 of 43 molecules that react on heating, and 18 of 27 that leave whole, which misses. Another 5 of its slowest cases hadn't ended. No rate was checked for a precursor of Mo, Ru or Hf, on a native oxide, or for any precursor on a layer.", "Of 30 random early layers that were searched again, twice as hard and from another seed, 28 (nine on conductors) were compared in r²SCAN+rVV10, as the other two had since been given another form. The full layer's count changed in 10 (36%), by one molecule in seven and by two in three, so its density is rough. At the same coverage the mean energy of adding moved by 0.05 eV on average (4% of its mean size), either way. The first molecule's moved by over 0.1 eV in five, and by 0.69 eV (32%) at most.", "This is one patch of 1.2 nm² of one glass, whose sites differ from each other and from other patches'.", "Every molecule takes one form, that of the first on the clean face, and counts only if it lies about as close to the face as that. Later reactions, such as further bonds to the face or cross-links, are left out, as are the barriers to adding each molecule. The cell holds a whole number of molecules, so the density comes in steps of 0.84 per nm². A real layer has disorder and gaps that so small a cell can't show.", "Energies are electronic ones, extrapolated to no smearing, with no zero-point, thermal or entropy terms and no spin–orbit coupling. They hold for this slab and coverage, and the slab's size wasn't varied for this case.", "These are calculated steps on ideal slabs, and no forecast of whether or where a film grows, even where the methods agree. A rule that we built on such steps called 22 of 50 published cases of selective deposition rightly (44%), where always saying “no selectivity” gets 25."], "coverages": {"about": "An energy of adding is the equation's, for each molecule that was added since the row before, and is negative where that is favourable. Heights are those of each molecule's top atom above the clean face's four highest heavy atoms. The hidden share and the widest opening (a circle's diameter) are of the molecules' van der Waals spheres, seen from straight above. The spacing is the mean distance to the nearest molecule's foot. Charges are Bader's, for each molecule's largest fragment. All but the energies are r²SCAN+rVV10's.", "in_order": [{"molecules": 0, "per_nm2": 0.0, "protons_on_the_face": {"O–H": 8}, "dipole_e_Å": 0.45, "levels_from_the_vacuum_eV": {"highest_filled": -5.68, "lowest_empty": -1.4}}, {"molecules": 1, "per_nm2": 0.8, "energy_of_adding_eV": {"r²SCAN+rVV10": -0.17, "rev-vdW-DF2": -0.15, "optB88-vdW": -0.19, "HSE06-D3(BJ)": -0.18, "ωB97M-V": -0.15}, "bonds_to_the_face": {"O–Hf": {"for_each_molecule": 1.0, "mean_Å": 2.02}}, "hydrogen_bonds": {"the face's O–H to its O": {"for_each_molecule": 1.0, "mean_Å": 2.19}}, "heights_Å": [3.3], "spacing_Å": 10.8, "hidden_share": 0.15, "widest_opening_Å": 10.2, "charge_e": -0.69, "protons_on_the_face": {"O–H": 7}, "dipole_e_Å": 0.44, "levels_from_the_vacuum_eV": {"highest_filled": -5.7, "lowest_empty": -1.41}}, {"molecules": 2, "per_nm2": 1.7, "bonds_to_the_face": {"O–Hf": {"for_each_molecule": 1.5, "mean_Å": 2.14}}, "hydrogen_bonds": {"the face's O–H to its O": {"for_each_molecule": 0.5, "mean_Å": 2.29}}, "heights_Å": [2.4, 2.7], "spacing_Å": 5.5, "hidden_share": 0.3, "widest_opening_Å": 6.1, "charge_e": -0.7, "protons_on_the_face": {"O–H": 6}, "dipole_e_Å": 0.49, "levels_from_the_vacuum_eV": {"highest_filled": -5.61, "lowest_empty": -1.34}}, {"molecules": 3, "per_nm2": 2.5, "bonds_to_the_face": {"O–Hf": {"for_each_molecule": 1.7, "mean_Å": 2.15}}, "hydrogen_bonds": {"the face's O–H to its O": {"for_each_molecule": 0.3, "mean_Å": 2.2}}, "heights_Å": [2.4, 2.6, 3.3], "spacing_Å": 3.0, "hidden_share": 0.43, "widest_opening_Å": 6.4, "charge_e": -0.69, "protons_on_the_face": {"O–H": 5}, "dipole_e_Å": 0.51, "levels_from_the_vacuum_eV": {"highest_filled": -5.6, "lowest_empty": -1.3}}, {"molecules": 4, "per_nm2": 3.3, "bonds_to_the_face": {"O–Hf": {"for_each_molecule": 1.8, "mean_Å": 2.15}}, "hydrogen_bonds": {"the face's O–H to its O": {"for_each_molecule": 0.2, "mean_Å": 2.25}}, "heights_Å": [2.2, 2.4, 2.7, 2.8], "spacing_Å": 2.9, "hidden_share": 0.54, "widest_opening_Å": 6.6, "charge_e": -0.69, "protons_on_the_face": {"O–H": 4}, "dipole_e_Å": 0.58, "levels_from_the_vacuum_eV": {"highest_filled": -5.49, "lowest_empty": -1.2}}, {"molecules": 5, "per_nm2": 4.2, "bonds_to_the_face": {"O–Hf": {"for_each_molecule": 1.8, "mean_Å": 2.15}}, "heights_Å": [1.8, 2.2, 2.4, 2.7, 4.2], "spacing_Å": 2.7, "hidden_share": 0.63, "widest_opening_Å": 5.1, "charge_e": -0.7, "protons_on_the_face": {"O–H": 3}, "dipole_e_Å": 0.73, "levels_from_the_vacuum_eV": {"highest_filled": -5.34, "lowest_empty": -0.99}}, {"molecules": 6, "per_nm2": 5.0, "bonds_to_the_face": {"O–Hf": {"for_each_molecule": 1.7, "mean_Å": 2.13}}, "heights_Å": [1.7, 1.9, 2.2, 2.4, 2.7, 4.3], "spacing_Å": 2.7, "hidden_share": 0.76, "widest_opening_Å": 3.3, "charge_e": -0.69, "protons_on_the_face": {"O–H": 2}, "dipole_e_Å": 0.7, "levels_from_the_vacuum_eV": {"highest_filled": -5.38, "lowest_empty": -1.04}}, {"molecules": 7, "per_nm2": 5.9, "is": "the full layer", "bonds_to_the_face": {"O–Hf": {"for_each_molecule": 1.7, "mean_Å": 2.14}}, "heights_Å": [1.7, 1.9, 2.0, 2.2, 2.3, 2.7, 4.2], "spacing_Å": 2.7, "hidden_share": 0.85, "widest_opening_Å": 3.0, "charge_e": -0.69, "protons_on_the_face": {"O–H": 1}, "dipole_e_Å": 0.73, "levels_from_the_vacuum_eV": {"highest_filled": -5.33, "lowest_empty": -0.98}}, {"molecules": 8, "per_nm2": 6.7, "is": "one more than the full layer", "bonds_to_the_face": {"O–Hf": {"for_each_molecule": 1.8, "mean_Å": 2.16}, "C–Hf": {"for_each_molecule": 0.1, "mean_Å": 2.67}}, "heights_Å": [1.6, 1.8, 2.0, 2.1, 2.3, 2.4, 2.5, 4.7], "spacing_Å": 2.5, "hidden_share": 0.92, "widest_opening_Å": 1.8, "charge_e": -0.7, "dipole_e_Å": 0.9, "levels_from_the_vacuum_eV": {"highest_filled": -5.17, "lowest_empty": -0.85}}]}, "full_layer": {"criterion": "By our own criterion the layer is full once further molecules would each gain over 0.7 eV less than the first, on average. That is, roughly and within bounds of our own, how much more weakly a molecule could bind and still be taken up and stay at 200 °C.", "molecules": 7, "per_nm2": 5.9, "count_by_each_method_among_the_listed_coverages": {"r²SCAN+rVV10": 7, "rev-vdW-DF2": 7, "optB88-vdW": 7, "HSE06-D3(BJ)": 7, "ωB97M-V": 7}}, "values": [{"quantity": "the energy of adding the first molecule", "eV": {"r²SCAN+rVV10": -0.17, "rev-vdW-DF2": -0.15, "optB88-vdW": -0.19, "HSE06-D3(BJ)": -0.18, "ωB97M-V": -0.15}, "agreement": "The slab's 5 methods with dispersion agree on the sign, and span 0.04 eV, or 24% of r²SCAN+rVV10's value."}, {"quantity": "the mean energy of adding a molecule, up to the full layer", "eV": {"r²SCAN+rVV10": -0.12, "rev-vdW-DF2": -0.1, "optB88-vdW": -0.18, "HSE06-D3(BJ)": -0.15, "ωB97M-V": -0.16}, "agreement": "The slab's 5 methods with dispersion agree on the sign, and span 0.08 eV, or 67% of r²SCAN+rVV10's value."}], "structure": {"about": "The full layer as r²SCAN+rVV10 relaxed it, in Å, without the hydrogens on carbon. The vacuum lies along +z.", "cell_in_the_plane": [[11.05, 0.0], [-0.3, 10.82]], "molecules": ["C 4.84 5.97 21.04; C 5.57 6.06 19.71; O 4.86 5.45 18.68", "C 2.90 11.03 19.12; C 2.14 10.99 17.81; O 3.04 10.82 16.71", "C 1.61 7.53 19.05; C 2.87 7.63 18.23; O 2.89 6.63 17.21", "C 2.06 3.64 19.60; C 1.47 3.69 18.21; O 2.48 3.54 17.19", "C 7.46 3.41 17.98; C 6.13 2.85 18.43; O 5.12 2.97 17.42", "C 6.68 -0.71 19.06; C 6.33 -1.02 17.62; O 6.51 0.12 16.77", "C 9.34 6.32 18.84; C 8.45 7.42 18.28; O 7.49 6.93 17.38"], "atoms_of_the_face_that_they_are_bonded_to": "Hf 4.17 4.89 16.96; Hf 2.25 10.09 14.75; Hf 7.53 6.61 15.41; Hf 7.87 0.16 15.16; Hf 4.83 1.46 15.95; Hf 1.87 3.34 15.12; Hf 1.93 6.80 15.33"}, "run_times": ["search for a layer's packing with the learned potential PET-MAD and D3(BJ), 9 runs (113 to 177 atoms): 4 to 639 s each on 32 vCPUs (AMD EPYC, Intel Xeon).", "r²SCAN+rVV10 relaxation, with the learned potential PET-MAD choosing the steps, 3 runs (105 to 141 atoms): 19 to 164 s each on 16 vCPUs (AMD EPYC, Intel Xeon).", "r²SCAN+rVV10 single point, with a search for lower electronic states, 11 runs (105 to 153 atoms): 115 to 212 s each on 16 vCPUs (AMD EPYC).", "anneals by molecular dynamics, and relaxations with a learned potential, and not DFT, 8 runs (111 to 153 atoms): 123 to 170 s each on one shared H100.", "r²SCAN+rVV10 start of a relaxation, with the learned potential PET-MAD choosing the steps, 40 runs (111 to 153 atoms): 45 to 159 s each on 16 vCPUs (AMD EPYC, Intel Xeon).", "r²SCAN+rVV10 relaxation of a molecule in the DFT code, with the learned potential PET-MAD choosing the steps, 2 runs (3 to 9 atoms): 21 to 31 s each on 8 vCPUs (AMD EPYC).", "r²SCAN+rVV10 single point of a molecule in the DFT code, with a search for lower electronic states, 2 runs (3 to 9 atoms): 17 to 25 s each on 8 vCPUs (AMD EPYC, Intel Xeon).", "search for a layer's weakest molecule with the learned potential PET-MAD and D3(BJ) (161 atoms): 71 s on 16 vCPUs (AMD EPYC).", "rev-vdW-DF2 single point, with a search for lower electronic states, 10 runs (105 to 153 atoms): 43 to 137 s each on 16 vCPUs (AMD EPYC, Intel Xeon).", "optB88-vdW single point, with a search for lower electronic states, 10 runs (105 to 153 atoms): 46 to 90 s each on 16 vCPUs (AMD EPYC, Intel Xeon).", "HSE06-D3(BJ) single point, with a search for lower electronic states, 4 runs (105 to 147 atoms): 21 to 28 s each on one H200.", "ωB97M-V single point, with a search for lower electronic states, 4 runs (105 to 147 atoms): 36 to 39 s each on one H200.", "HSE06-D3(BJ) single point, with a search for lower electronic states, 4 runs (111 to 129 atoms): 468 to 564 s each on 16 vCPUs (AMD EPYC).", "ωB97M-V single point, with a search for lower electronic states, 5 runs (111 to 135 atoms): 1,644 to 2,069 s each on 16 vCPUs (AMD EPYC).", "HSE06-D3(BJ) single point, with a search for lower electronic states, 2 runs (135 to 153 atoms): 21 to 23 s each on one H100.", "ωB97M-V single point, with a search for lower electronic states (153 atoms): 49 s on one H100.", "rev-vdW-DF2 single point of a molecule in the DFT code, with a search for lower electronic states, 2 runs (3 to 9 atoms): 14 to 17 s each on 8 vCPUs (AMD EPYC).", "optB88-vdW single point of a molecule in the DFT code, with a search for lower electronic states, 2 runs (3 to 9 atoms): 14 to 16 s each on 8 vCPUs (AMD EPYC).", "HSE06-D3(BJ) single point of a molecule in the DFT code, with a search for lower electronic states, 2 runs (3 to 9 atoms): 13 to 16 s each on 8 vCPUs (AMD EPYC).", "ωB97M-V single point of a molecule in the DFT code, with a search for lower electronic states, 2 runs (3 to 9 atoms): 41 to 57 s each on 8 vCPUs (AMD EPYC)."]}